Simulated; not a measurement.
{"material": "rutile TiO₂ with 1 P for Ti and 1 N for O in 8 formula units, in the lowest arrangement found, stress-free", "wanted": "its energy against competing phases", "series": ["rutile TiO₂ with 1 M for Ti and 1 N for O in 8 formula units, in the lowest arrangement found, stress-free: M changes", "rutile TiO₂ with n times 1 P for Ti and 1 N for O, in the lowest arrangement found, stress-free: the share changes"], "method": "Plane-wave PAW DFT in VASP 6.6.1 (a patched build, r10), at 0 K and without spin, in a neutral periodic cell, Ti₇PO₁₅N. It has a cutoff of 600 eV, mostly the GW potentials, a correction for Pulay stress, and 16 k-points, moved a quarter of a step off Γ. The learned potential PET-MAD relaxed all 5 distinct arrangements of the added and missing atoms. It then searched for distortions from 184 shaken starts, and PBEsol relaxed its lowest 3 minima and went on from the lowest. The arrangements had two searches, of which the second and longer favoured symmetric ones, and replaced the first only if PBEsol put it 3 meV per formula unit lower. Each functional relaxed the atoms and the lattice itself, and went on downhill wherever a vibration at Γ was unstable, alone or with a strain, whose stiffness was taken from the learned potential. So only distortions with this cell's period were tried. Each other phase has its own search and relaxations, in a cell and on a k-mesh of its own. The α-PbO₂-type cell had no test of its vibrations in DFT. HSE06's energies are for the r²SCAN+rVV10 structures, as PBEsol's on a fine k-mesh plus the hybrid's change from it on a coarse one.", "definitions": "A formula unit is that of the undoped host, TiO₂, with its share of any added or missing atoms. Energies have no zero-point or thermal part, and no surfaces. A cell's framework is the bonds of the cations on Ti's sites, up to 1.3 times each one's mean length. The cell counts as its phase while it keeps most of the ideal framework's bonds, gains few others, and keeps roughly its shape, so it may be tilted, distorted, or rebuilt around a dopant. Coordinations are Hoppe's effective ones.", "known_errors": ["Against measurements, where the first method is judged by marks that were set beforehand.", "The enthalpy from undoped rutile to anatase, brookite and α-PbO₂-type TiO₂, in r²SCAN+rVV10, PBEsol, the LDA and HSE06: 3 changes are off by 169%, 287%, 240% and 305% of their mean size (mark 50%); the sign is right in 0, 0, 0 and 0 of 3 (mark 100%). That misses.", "Every method here puts undoped anatase, brookite and α-PbO₂-type TiO₂ below rutile, though all three are measured to lie above it.", "In four cases, finer k-meshes moved these energies by up to 1.5 meV per formula unit (6% of that difference), and HSE06's by up to 4 meV (1% of that one).", "A doped cell is one arrangement, and not an average over them. So the arrangement, and the cell's shape, can decide the sign of a change, and of a trend with the share.", "The learned potential slightly favours polar forms. Of the first 135 cells that were searched again from another seed, two ended lower, by 1 and 4 meV per formula unit. "], "the anatase phase's energy over the rutile one's, in meV per formula unit": {"r²SCAN+rVV10": -36.3, "PBEsol": -84.4, "LDA": -53.4, "HSE06": -119.8, "methods_agree_on_the_sign": "yes"}, "the α-PbO₂-type phase's energy over the rutile one's, in meV per formula unit": {"r²SCAN+rVV10": 24.4, "PBEsol": 31.7, "LDA": 12.6, "HSE06": 55.6, "methods_agree_on_the_sign": "yes"}, "changes": {"from": "rutile TiO₂, stress-free", "the anatase phase's energy over the rutile one's, in meV per formula unit": {"r²SCAN+rVV10": -32.0, "PBEsol": -21.6, "LDA": -18.8, "HSE06": -28.5, "methods_agree_on_the_sign": "yes"}, "the α-PbO₂-type phase's energy over the rutile one's, in meV per formula unit": {"r²SCAN+rVV10": 51.0, "PBEsol": 54.1, "LDA": 41.1, "HSE06": 61.8, "methods_agree_on_the_sign": "yes"}}, "each_phase_in_r²SCAN+rVV10": {"rutile": {"space_group": "P1", "a_b_c_A": [4.583, 4.666, 2.931], "volume_per_formula_unit_A3": 31.31, "mean_bond_A_and_coordination": {"P": [1.575, 3.9], "Ti": [1.941, 5.4]}, "framework's_bonds": {"ideal": 48, "lost": 2, "new": 0}, "largest_shift_from_an_ideal_site_A": 0.68, "HSE06_gap_eV": 3.1}, "anatase": {"space_group": "P1", "a_b_c_A": [3.831, 3.698, 9.681], "volume_per_formula_unit_A3": 34.29, "mean_bond_A_and_coordination": {"Ti": [1.929, 5.4], "P": [1.57, 4.0]}, "framework's_bonds": {"ideal": 48, "lost": 3, "new": 0}, "largest_shift_from_an_ideal_site_A": 0.63, "HSE06_gap_eV": 3.46}, "α-PbO₂-type": {"space_group": "P1", "a_b_c_A": [4.52, 5.589, 4.783], "volume_per_formula_unit_A3": 30.21, "mean_bond_A_and_coordination": {"Ti": [1.93, 5.2], "P": [1.592, 3.9]}, "framework's_bonds": {"ideal": 48, "lost": 2, "new": 0}, "largest_shift_from_an_ideal_site_A": 0.45, "HSE06_gap_eV": 3.45}}, "run_times": ["a search with the learned potential PET-MAD, 3 runs (24 atoms): 122 to 157 s each on 16 vCPUs (AMD EPYC).", "a search with the learned potential PET-MAD, 3 runs (24 atoms): 168 to 224 s each on 32 vCPUs (AMD EPYC).", "PBEsol relaxation in VASP, 10 runs (24 atoms): 135 to 495 s each on 16 vCPUs (AMD EPYC).", "PBEsol forces on displaced atoms in VASP, 18 runs (24 atoms): 598 to 1,342 s each on 16 vCPUs (AMD EPYC, Intel Xeon).", "r²SCAN+rVV10 relaxation in VASP, 3 runs (24 atoms): 503 to 984 s each on 16 vCPUs (AMD EPYC).", "PBEsol permittivity and Born charges by perturbation theory in VASP, 3 runs (24 atoms): 544 to 1,402 s each on 16 vCPUs (AMD EPYC).", "r²SCAN+rVV10 forces on displaced atoms in VASP, 9 runs (24 atoms): 464 to 1,752 s each on 16 vCPUs (AMD EPYC, Intel Xeon).", "r²SCAN+rVV10 relaxation under constant forces in VASP, 2 runs (24 atoms): 1,348 to 1,514 s each on 16 vCPUs (AMD EPYC).", "r²SCAN+rVV10 levels on a fine mesh in VASP (24 atoms): 634 s on 16 vCPUs (AMD EPYC).", "PBEsol relaxation under constant forces in VASP, 2 runs (24 atoms): 268 to 324 s each on 16 vCPUs (AMD EPYC).", "PBEsol levels on a fine mesh in VASP, 4 runs (24 atoms): 199 to 436 s each on 16 vCPUs (AMD EPYC).", "LDA relaxation in VASP, 3 runs (24 atoms): 158 to 314 s each on 16 vCPUs (AMD EPYC).", "LDA forces on displaced atoms in VASP, 7 runs (24 atoms): 251 to 718 s each on 16 vCPUs (AMD EPYC, Intel Xeon).", "LDA permittivity and Born charges by perturbation theory in VASP (24 atoms): 989 s on 16 vCPUs (AMD EPYC).", "LDA relaxation under constant forces in VASP, 2 runs (24 atoms): 225 to 340 s each on 16 vCPUs (AMD EPYC).", "LDA levels on a fine mesh in VASP (24 atoms): 286 s on 16 vCPUs (AMD EPYC).", "HSE06 single point in VASP, 3 runs (24 atoms): 720 to 933 s each on 32 vCPUs (AMD EPYC, Intel Xeon).", "dielectric-dependent hybrid single point in VASP (24 atoms): 637 s on 32 vCPUs (AMD EPYC)."]}